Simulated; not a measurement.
{"formula": "CsReBr6", "space_group": "C2/c", "property": "electric field gradients and quadrupole couplings", "method": {"name": "r²SCAN+rVV10", "program": "dft", "known_error": "In our tests on 74 crystals, none a known magnet or with a U, 83 quadrupole couplings lay typically 10% from the measured ones, but small ones can be far off, and in four salts with nearly degenerate d orbitals Fe's Mössbauer splittings were mostly 1.6 to 3 times too large."}, "notes": ["The gradients are for atoms at rest. Vzz is the tensor's principal value of largest size. A coupling is the size of eQVzz/h, for the isotope's tabulated quadrupole moment Q (Stone, IAEA, INDC(NDS)-0833, 2021). A site's number counts its element's sites in the structure's order. The gradients are calculated with harder PAW data than usual, which can change the gradients at elements other than Re by about a tenth.", "Spin–orbit coupling is left out, which can move the gradients at and beside Re. In our tests it moved some heavy elements' by next to nothing, and Bi's in Bi₂Se₃ by over half.", "The gradients are those of the magnetic state, whose order, uneven filling of the orbitals or slight distortion can give a site a gradient or an asymmetry that the structure's symmetry forbids. Where it makes a site's atoms differ, the largest is given. An NQR line leaves out the hyperfine field of that order, which would split it.", "The remaining notes are on the crystal's structure and ground state.", "Without a U, r²SCAN+rVV10 can turn an insulating oxide or halide with moments into a metal.", "The magnetic orders were compared without spin–orbit coupling, which is strong on Re, and can change which is lowest.", "r²SCAN+rVV10 can give a metal moments that are too large, or that the real one lacks, and can choose the wrong order."], "caution": "Some of these results are doubtful; see the notes after them.", "structure": {"cell": {"a": 12.308, "b": 6.46, "c": 12.754, "beta": 101.59}, "sites": [["Cs", "4e", 0, 0.0976, 0.25], ["Re", "4c", 0.25, 0.25, 0], ["Br", "8f", 0.0745, 0.3966, 0.8966], ["Br", "8f", 0.1494, 0.0657, 0.5366], ["Br", "8f", 0.2122, 0.4173, 0.1648]], "relaxed_in": "r²SCAN+rVV10", "starting_structure": "a calculated one from the Alexandria database"}, "values": {"sites": {"Cs": {"Vzz_1e21_V_per_m2": -1.67, "asymmetry": 0.24, "isotope": "133Cs", "quadrupole_coupling_size_MHz": 0.138, "highest_NQR_line_MHz": 0.029}, "Re": {"Vzz_1e21_V_per_m2": 8.9, "asymmetry": 0.61, "Vzz_axis": "at 20° to its shortest bond (to Br)", "isotope": "187Re", "quadrupole_coupling_size_MHz": 417, "highest_NQR_line_MHz": 118}, "Br1": {"Vzz_1e21_V_per_m2": 31.0, "asymmetry": 0.18, "isotope": "79Br", "quadrupole_coupling_size_MHz": 231, "highest_NQR_line_MHz": 116}, "Br2": {"Vzz_1e21_V_per_m2": 28.4, "asymmetry": 0.46, "isotope": "79Br", "quadrupole_coupling_size_MHz": 212, "highest_NQR_line_MHz": 110}, "Br3": {"Vzz_1e21_V_per_m2": 32.0, "asymmetry": 0.17, "isotope": "79Br", "quadrupole_coupling_size_MHz": 239, "highest_NQR_line_MHz": 120}}}, "ground_state": {"method": "r²SCAN+rVV10", "program": "dft", "energy_above_hull_meV_per_atom": 12, "magnetic_order": "ferromagnetic"}, "notes_on_the_results": {"notes": ["By Löwdin's projections, Re's d orbitals hold 5.38 electrons, and dxy + dx²−y² − (dxz + dyz)/2 − dz² is +0.11, with z along the axis of Vzz. These counts move charge from anions to cations, so they compare only between sites with like neighbours, and to about 0.03 electron. A positive imbalance makes Vzz more positive, but uneven p orbitals, which aren't counted, often outweigh it.", "At Cs, Br1, Br2 and Br3, a coarser mesh of k-points may change the gradient by up to a quarter, or by 0.04 × 10²¹ V/m² where it is small."]}, "run_times": {"this_property": ["r²SCAN+rVV10 single point with electric field gradients, 2 runs (16 atoms, spin-polarised, 800 eV cutoff): 11 min (200 k-points) and 22 min (384 k-points) on 16 vCPUs (Intel Xeon).", "r²SCAN+rVV10 single point (16 atoms, 192 k-points, spin-polarised): 80 s on 16 vCPUs (Intel Xeon).", "Together these used 9.2 vCPU-hours."]}}